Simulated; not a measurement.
{"subject": "A step of wet etching: the Si–O bond of SiF₃–OSi(OH)₃, attacked in water by H₃O⁺ (hydrolysis), with 3 further water molecules", "context": "The cluster is a free molecule that stands for one site of SiO₂, with no lattice to hold it. The etchant is met in acid baths. Clusters and etchants are crossed systematically, so this needn't be a workable etch, and one step's rate isn't a film's etch rate.", "cluster_smiles": "O[Si](O)(O)[O:2][Si:1](F)(F)F", "etchant_smiles": "[OH3+:3]", "numbered_atoms": "1 is the centre, 2 leaves it, and 3 or an atom like it attacks. Protons on N, O, S and halogens are free to move, so the names are of the starting forms.", "total_charge": 1, "method": {"search": "A learned potential (OrbMol-v2), with a correction for the solvent that we fitted to DFT, searched at random for the complexes, intermediates and saddles, with protons passing directly or by way of the other molecules. It kept only paths on which the named etchant breaks the named bond, though a water may bind the centre too, and which leave the cluster's other bonds whole. So an attack by another of the molecules, on another bond or on a capping group may be faster. Most of that search ran on a quicker network that we taught to copy the potential, which then refined the lowest. All structures are closed shells, so no path by way of radicals, or of the solid's own electrons and holes, was searched.", "structures_and_vibrations": "B3LYP-D4 in PySCF, in a C-PCM continuum of water with SMD's radii (but at least 2 Å for metals), then converged the lowest candidates, followed each saddle downhill to both its ends by relaxations in short steps, and gave the vibrations, by differences of its forces. Its basis is def2-SVP on H to F, and def2-TZVP on heavier atoms without the main groups' f functions, with diffuse functions on N, chalcogens and halogens. Every structure, vibration and energy here is from DFT or beyond. ", "energies": "Final energies are single points by PySCF, in the def2-TZVPD basis with density fitting, in SMD's continuum of water at 25 °C, with SMD18's radii for Br and I and at least 2 Å for each metal. Elements past Kr have def2's scalar-relativistic core potentials, and there is no other relativity, no spin–orbit coupling and no counterpoise correction. The second continuum is C-PCM, with 1.2 times the van der Waals radii (1.32 Å for H, and at least 2.4 Å for metals) and no surface tensions. The values in a vacuum are on the same structures. There most ions with two or more negative charges don't bind their last electrons, which only the basis holds in. CCSD(T) is a composite estimate of its basis limit in a vacuum, with ωB97M-V's solvation energy added: Hartree–Fock in quadruple zeta, MP2's correlation extrapolated from triple and quadruple zeta (both by PySCF), and Psi4's DLPNO-CCSD(T) less its local MP2 in triple zeta, with its normal cut-offs, but for a tight one on pairs and looser ones on triples. The bases are jun-cc-pV(n+d)Z for H, B to F and Al to Cl, cc-pwCVnZ for the d block, and aug-cc-pwCVnZ less its highest diffuse shell for the heavier p block, with core potentials from Cu on. The d block's outer cores and the heavier p block's d shells are correlated, and other cores are frozen. On 14 small reactions of ours, the local approximation was 0.014 eV (0.6% of their mean size) from canonical CCSD(T) on average, and at most 0.04 eV (3%), and bound every complex a little too weakly.", "charges_and_bond_orders": "Charges, Wiberg's bond orders (both in intrinsic atomic orbitals) and frontier levels are ωB97M-V's in SMD. Atoms are numbered by their lines in that point's own structure, and angles are in degrees.", "free_energies": "A free energy adds to each method's energy the zero-point and thermal terms of a rigid rotor and harmonic oscillator, with Grimme's free-rotor entropy for soft modes, at 1 mol/L. Each state is the lowest arrangement that was found for it, with no symmetry number or entropy of conformers, so values are for one bond. Changes of conformer and of hydrogen bonds, the moves of protons away from an intermediate's centre or within the reactants' and products' complexes, and a metal's uptake of water are all taken to be fast.", "barriers_and_rates": "The barrier is the largest rise in free energy along the path, from the separate reactants, their complex, or any intermediate that is reached before that rise's top. B3LYP-D4, with estimated thermal terms, judges which minima off the path are so reached. But where such a minimum seemed deep enough to raise the barrier, and its way in lay within about 30 kJ/mol of that top, ωB97M-V at 25 °C settles it for all methods. Every method's barrier is along the path that is lowest by ωB97M-V, which needn't be its own lowest. Rates are Eyring's, with no tunnelling or recrossing. The continuum is that of pure water at 25 °C at every temperature, which is a rough stand-in for a hot or concentrated bath, and its own entropy is counted in the energy. Bringing molecules together costs a gas's entropy here, so a barrier from the separate reactants probably grows too fast with temperature, by roughly 15 kJ/mol in 100 K, and these rates give no reliable activation energy."}, "known_errors": "These calculations missed their check against measurements, in every method. On 31 measured rates of molecules in water, ωB97M-V's barriers are 13 kJ/mol (17%) off on average, which is over a hundredfold in rate. It orders 49 of 53 clearly different pairs of molecules' rates rightly, but its differences are about as far off as the measured ones are large. Against 19 etch rates of Si, Ge and their compounds, each taken as one site's barrier, it's 27 kJ/mol (30%) off, and orders only 16 of 21 clear pairs rightly, so it doesn't predict selectivities. Its 22 activation energies are 30 kJ/mol (51%) too low on average. No molecule tested an oxidation, fluoride's attack on Si, or any bond of Si or Ge but Si–O, and nothing tested HfO₂, ZrO₂, a low-k film or any III–V compound but AlN. For Si–O bonds, ωB97M-V's barriers are 13 kJ/mol (19%) too high on average for four methylsiloxanes with H₃O⁺ and OH⁻, but 30 (30%) too low against six etch rates of silica. H₃O⁺ has to stay beside the bond, and one of its own few waters attacks, so its barrier is probably higher than in a bath. Water's own path also runs in such a bath, so a barrier above water's doesn't mean that this etchant slows the step. In our own tests, three new searches in place of the one, with an earlier and less thorough way of following them up, moved 102 barriers by 4 kJ/mol (6%) on average, 13 of them by over 10, and by at most 26. Converging and vibrating the structures again in a triple-zeta basis on every atom moved 21 smaller cases' barriers by 1.2 kJ/mol (1.4%) on average, and by at most 4. The forces leave out the grid's response. Adding it, on a finer grid, moved 34 structures' free energies by 0.3 kJ/mol on average (0.4% of a typical barrier), and by at most 3.", "separate_reactants": {"about": "The zero of every level is the cluster alone at 1 mol/L, and the etchant together with its waters at 1 mol/L, each in the continuum.", "cluster": {"centre": "Si6", "centre's_charge": 2.16, "centre's_neighbours": [{"atoms": "Si6–O5", "group": "O(Si), which leaves", "length_ang": 1.58, "bond_order": 0.79, "charge": -1.03, "hydrogen_bonds_accepted": 0}, {"atoms": "Si6–F7", "group": "F", "length_ang": 1.584, "bond_order": 0.66, "charge": -0.57, "hydrogen_bonds_accepted": 0, "angle_from_the_leaving_atom": 112}, {"atoms": "Si6–F8", "group": "F", "length_ang": 1.582, "bond_order": 0.67, "charge": -0.57, "hydrogen_bonds_accepted": 0, "angle_from_the_leaving_atom": 111}, {"atoms": "Si6–F9", "group": "F", "length_ang": 1.584, "bond_order": 0.66, "charge": -0.57, "hydrogen_bonds_accepted": 0, "angle_from_the_leaving_atom": 112}], "highest_filled_eV": -11.769, "lowest_empty_eV": 0.443, "imaginary_modes_counted_as_real_per_cm": ["36i"]}, "etchant_with_its_waters": {"molecules": "H₃O⁺ + 3 H₂O", "highest_filled_eV": -12.24, "imaginary_modes_counted_as_real_per_cm": ["30i"]}}, "mechanism": "associative: the centre takes a new group, and the bond breaks afterwards", "lowest_path_found": [{"point": "the reactants' complex", "molecules": "Si₂H₃O₄F₃ + H₃O⁺ + 3 H₂O", "energy_without_thermal_terms_by_ωB97M-V_kJ_per_mol": -38.2, "centre": "Si6", "centre's_charge": 2.14, "centre's_neighbours": [{"atoms": "Si6–O5", "group": "O(Si), which leaves", "length_ang": 1.575, "bond_order": 0.78, "charge": -1.02, "hydrogen_bonds_accepted": 0}, {"atoms": "Si6–F7", "group": "F", "length_ang": 1.593, "bond_order": 0.65, "charge": -0.57, "hydrogen_bonds_accepted": 0, "angle_from_the_leaving_atom": 110}, {"atoms": "Si6–F8", "group": "F", "length_ang": 1.582, "bond_order": 0.66, "charge": -0.56, "hydrogen_bonds_accepted": 0, "angle_from_the_leaving_atom": 114}, {"atoms": "Si6–F9", "group": "F", "length_ang": 1.583, "bond_order": 0.66, "charge": -0.56, "hydrogen_bonds_accepted": 0, "angle_from_the_leaving_atom": 114}]}, {"point": "saddle 1", "what": "Between the two ends of its descents, Si6–O11 forms.", "unstable_mode_per_cm": "141i", "that_mode_mostly_changes": ["Si6–O11"], "free_energy_at_25_C_kJ_per_mol": {"ωB97M-V": 53.2, "PBE0-D3(BJ)": 53.3, "r²SCAN-D4": 48.7, "LC-ωPBE-D3(BJ)": 58.5, "CCSD(T)": 62.8, "ωB97M-V in C-PCM": 59.3}, "energy_without_thermal_terms_by_ωB97M-V_kJ_per_mol": -29.3, "centre": "Si6", "centre's_charge": 2.09, "centre's_neighbours": [{"atoms": "Si6–O5", "group": "O(Si), which leaves", "length_ang": 1.603, "bond_order": 0.73, "charge": -1.02, "hydrogen_bonds_accepted": 0}, {"atoms": "Si6–F7", "group": "F", "length_ang": 1.594, "bond_order": 0.65, "charge": -0.57, "hydrogen_bonds_accepted": 0, "angle_from_the_leaving_atom": 118}, {"atoms": "Si6–F8", "group": "F", "length_ang": 1.596, "bond_order": 0.65, "charge": -0.57, "hydrogen_bonds_accepted": 0, "angle_from_the_leaving_atom": 119}, {"atoms": "Si6–F9", "group": "F", "length_ang": 1.622, "bond_order": 0.61, "charge": -0.6, "hydrogen_bonds_accepted": 0, "angle_from_the_leaving_atom": 102}, {"atoms": "Si6–O11", "group": "OH₂", "length_ang": 2.267, "bond_order": 0.22, "charge": -0.69, "hydrogen_bonds_accepted": 1, "angle_from_the_leaving_atom": 82}]}, {"point": "intermediate 1", "what": "an adduct", "molecules": "Si₂H₅O₅F₃ + H₃O⁺ + 2 H₂O", "free_energy_at_25_C_kJ_per_mol": {"ωB97M-V": 43.6, "PBE0-D3(BJ)": 41.4, "LC-ωPBE-D3(BJ)": 44.3, "CCSD(T)": 54.0, "ωB97M-V in C-PCM": 52.7}, "energy_without_thermal_terms_by_ωB97M-V_kJ_per_mol": -36.5, "centre": "Si6", "centre's_charge": 2.06, "centre's_neighbours": [{"atoms": "Si6–O5", "group": "O(Si), which leaves", "length_ang": 1.622, "bond_order": 0.7, "charge": -1.02, "hydrogen_bonds_accepted": 0}, {"atoms": "Si6–F7", "group": "F", "length_ang": 1.63, "bond_order": 0.6, "charge": -0.58, "hydrogen_bonds_accepted": 1, "angle_from_the_leaving_atom": 119}, {"atoms": "Si6–F8", "group": "F", "length_ang": 1.653, "bond_order": 0.57, "charge": -0.62, "hydrogen_bonds_accepted": 0, "angle_from_the_leaving_atom": 96}, {"atoms": "Si6–F9", "group": "F", "length_ang": 1.613, "bond_order": 0.63, "charge": -0.58, "hydrogen_bonds_accepted": 0, "angle_from_the_leaving_atom": 123}, {"atoms": "Si6–O11", "group": "OH₂", "length_ang": 1.917, "bond_order": 0.39, "charge": -0.69, "hydrogen_bonds_accepted": 0, "angle_from_the_leaving_atom": 86}]}, {"point": "saddle 2", "what": "Between the two ends of its descents, H17 moves from O12 to O11 and H19 moves from O13 to O10.", "unstable_mode_per_cm": "372i", "that_mode_mostly_changes": ["O12–H17", "O11–H17"], "free_energy_at_25_C_kJ_per_mol": {"ωB97M-V": 58.2, "PBE0-D3(BJ)": 50.3, "r²SCAN-D4": 44.0, "LC-ωPBE-D3(BJ)": 52.8, "CCSD(T)": 72.2, "ωB97M-V in C-PCM": 69.9}, "energy_without_thermal_terms_by_ωB97M-V_kJ_per_mol": -12.0, "centre": "Si6", "centre's_charge": 2.04, "centre's_neighbours": [{"atoms": "Si6–O5", "group": "O(Si), which leaves", "length_ang": 1.63, "bond_order": 0.68, "charge": -1.02, "hydrogen_bonds_accepted": 0}, {"atoms": "Si6–F7", "group": "F", "length_ang": 1.667, "bond_order": 0.56, "charge": -0.63, "hydrogen_bonds_accepted": 0, "angle_from_the_leaving_atom": 94}, {"atoms": "Si6–F8", "group": "F", "length_ang": 1.627, "bond_order": 0.61, "charge": -0.59, "hydrogen_bonds_accepted": 0, "angle_from_the_leaving_atom": 121}, {"atoms": "Si6–F9", "group": "F", "length_ang": 1.626, "bond_order": 0.61, "charge": -0.59, "hydrogen_bonds_accepted": 0, "angle_from_the_leaving_atom": 121}, {"atoms": "Si6–O12", "group": "OH", "length_ang": 1.852, "bond_order": 0.45, "charge": -0.75, "hydrogen_bonds_accepted": 2, "angle_from_the_leaving_atom": 87}], "other_changing_bonds": [{"atoms": "O10–H19", "length_ang": 1.096, "bond_order": 0.54}, {"atoms": "O11–H17", "length_ang": 1.16, "bond_order": 0.47}, {"atoms": "O12–H17", "length_ang": 1.267, "bond_order": 0.37}, {"atoms": "O13–H19", "length_ang": 1.362, "bond_order": 0.29}], "other_imaginary_modes_counted_as_real_per_cm": ["24i"]}, {"point": "intermediate 2", "what": "an adduct", "molecules": "Si₂H₄O₅F₃⁻ + 2 H₃O⁺ + H₂O", "free_energy_at_25_C_kJ_per_mol": {"ωB97M-V": 56.0, "PBE0-D3(BJ)": 52.2, "r²SCAN-D4": 49.1, "LC-ωPBE-D3(BJ)": 55.6, "CCSD(T)": 69.6, "ωB97M-V in C-PCM": 72.9}, "energy_without_thermal_terms_by_ωB97M-V_kJ_per_mol": -32.8, "centre": "Si6", "centre's_charge": 2.02, "centre's_neighbours": [{"atoms": "Si6–O5", "group": "O(Si), which leaves", "length_ang": 1.65, "bond_order": 0.66, "charge": -1.02, "hydrogen_bonds_accepted": 0}, {"atoms": "Si6–F7", "group": "F", "length_ang": 1.74, "bond_order": 0.46, "charge": -0.6, "hydrogen_bonds_accepted": 1, "angle_from_the_leaving_atom": 91}, {"atoms": "Si6–F8", "group": "F", "length_ang": 1.686, "bond_order": 0.53, "charge": -0.64, "hydrogen_bonds_accepted": 0, "angle_from_the_leaving_atom": 94}, {"atoms": "Si6–F9", "group": "F", "length_ang": 1.63, "bond_order": 0.61, "charge": -0.59, "hydrogen_bonds_accepted": 0, "angle_from_the_leaving_atom": 117}, {"atoms": "Si6–O12", "group": "OH", "length_ang": 1.685, "bond_order": 0.66, "charge": -0.86, "hydrogen_bonds_accepted": 1, "angle_from_the_leaving_atom": 118}]}, {"point": "saddle 3", "what": "Between the two ends of its descents, H20 moves from O11 to O5.", "unstable_mode_per_cm": "332i", "that_mode_mostly_changes": ["O11–H20", "O5–H20"], "free_energy_at_25_C_kJ_per_mol": {"ωB97M-V": 67.8, "PBE0-D3(BJ)": 65.0, "r²SCAN-D4": 56.4, "LC-ωPBE-D3(BJ)": 66.7, "CCSD(T)": 83.1, "ωB97M-V in C-PCM": 83.0}, "energy_without_thermal_terms_by_ωB97M-V_kJ_per_mol": -6.9, "centre": "Si6", "centre's_charge": 2.04, "centre's_neighbours": [{"atoms": "Si6–O5", "group": "OH(Si), which leaves", "length_ang": 1.85, "bond_order": 0.43, "charge": -0.9, "hydrogen_bonds_accepted": 0}, {"atoms": "Si6–F7", "group": "F", "length_ang": 1.628, "bond_order": 0.59, "charge": -0.58, "hydrogen_bonds_accepted": 0, "angle_from_the_leaving_atom": 87}, {"atoms": "Si6–F8", "group": "F", "length_ang": 1.668, "bond_order": 0.56, "charge": -0.63, "hydrogen_bonds_accepted": 0, "angle_from_the_leaving_atom": 178}, {"atoms": "Si6–F9", "group": "F", "length_ang": 1.622, "bond_order": 0.61, "charge": -0.59, "hydrogen_bonds_accepted": 0, "angle_from_the_leaving_atom": 88}, {"atoms": "Si6–O12", "group": "OH", "length_ang": 1.655, "bond_order": 0.71, "charge": -0.87, "hydrogen_bonds_accepted": 1, "angle_from_the_leaving_atom": 88}], "other_changing_bonds": [{"atoms": "O5–H20", "length_ang": 1.155, "bond_order": 0.46}, {"atoms": "O11–H20", "length_ang": 1.272, "bond_order": 0.36}]}, {"point": "intermediate 3", "what": "an adduct", "molecules": "Si₂H₅O₅F₃ + H₃O⁺ + 2 H₂O", "free_energy_at_25_C_kJ_per_mol": {"ωB97M-V": 59.9, "PBE0-D3(BJ)": 59.4, "r²SCAN-D4": 53.7, "LC-ωPBE-D3(BJ)": 61.0, "CCSD(T)": 71.9, "ωB97M-V in C-PCM": 68.7}, "energy_without_thermal_terms_by_ωB97M-V_kJ_per_mol": -18.3, "centre": "Si6", "centre's_charge": 2.05, "centre's_neighbours": [{"atoms": "Si6–O5", "group": "OH(Si), which leaves", "length_ang": 1.905, "bond_order": 0.38, "charge": -0.85, "hydrogen_bonds_accepted": 0}, {"atoms": "Si6–F7", "group": "F", "length_ang": 1.653, "bond_order": 0.57, "charge": -0.62, "hydrogen_bonds_accepted": 0, "angle_from_the_leaving_atom": 177}, {"atoms": "Si6–F8", "group": "F", "length_ang": 1.613, "bond_order": 0.62, "charge": -0.58, "hydrogen_bonds_accepted": 0, "angle_from_the_leaving_atom": 86}, {"atoms": "Si6–F9", "group": "F", "length_ang": 1.621, "bond_order": 0.6, "charge": -0.58, "hydrogen_bonds_accepted": 0, "angle_from_the_leaving_atom": 85}, {"atoms": "Si6–O11", "group": "OH", "length_ang": 1.654, "bond_order": 0.71, "charge": -0.86, "hydrogen_bonds_accepted": 1, "angle_from_the_leaving_atom": 87}]}, {"point": "saddle 4", "what": "Between the two ends of its descents, Si6–O5 breaks.", "unstable_mode_per_cm": "36i", "that_mode_mostly_changes": ["O5–Si6"], "free_energy_at_25_C_kJ_per_mol": {"ωB97M-V": 66.4, "PBE0-D3(BJ)": 68.4, "r²SCAN-D4": 63.3, "LC-ωPBE-D3(BJ)": 72.7, "CCSD(T)": 75.6, "ωB97M-V in C-PCM": 74.7}, "energy_without_thermal_terms_by_ωB97M-V_kJ_per_mol": -10.2, "centre": "Si6", "centre's_charge": 2.11, "centre's_neighbours": [{"atoms": "Si6–O5", "group": "OH(Si), which leaves", "length_ang": 2.487, "bond_order": 0.13, "charge": -0.88, "hydrogen_bonds_accepted": 0}, {"atoms": "Si6–F7", "group": "F", "length_ang": 1.605, "bond_order": 0.64, "charge": -0.58, "hydrogen_bonds_accepted": 0, "angle_from_the_leaving_atom": 177}, {"atoms": "Si6–F8", "group": "F", "length_ang": 1.586, "bond_order": 0.66, "charge": -0.56, "hydrogen_bonds_accepted": 0, "angle_from_the_leaving_atom": 77}, {"atoms": "Si6–F9", "group": "F", "length_ang": 1.585, "bond_order": 0.66, "charge": -0.56, "hydrogen_bonds_accepted": 0, "angle_from_the_leaving_atom": 76}, {"atoms": "Si6–O11", "group": "OH", "length_ang": 1.621, "bond_order": 0.76, "charge": -0.87, "hydrogen_bonds_accepted": 2, "angle_from_the_leaving_atom": 78}]}, {"point": "the products' complex", "molecules": "SiH₄O₄ + SiHOF₃ + H₃O⁺ + 2 H₂O", "energy_without_thermal_terms_by_ωB97M-V_kJ_per_mol": -21.2, "centre": "Si6", "centre's_charge": 2.13, "centre's_neighbours": [{"atoms": "Si6–O5", "group": "OH(Si), which leaves", "length_ang": 3.192, "bond_order": 0, "charge": -0.92, "hydrogen_bonds_accepted": 0}, {"atoms": "Si6–F7", "group": "F", "length_ang": 1.588, "bond_order": 0.66, "charge": -0.57, "hydrogen_bonds_accepted": 0}, {"atoms": "Si6–F8", "group": "F", "length_ang": 1.585, "bond_order": 0.66, "charge": -0.57, "hydrogen_bonds_accepted": 0}, {"atoms": "Si6–F9", "group": "F", "length_ang": 1.586, "bond_order": 0.66, "charge": -0.57, "hydrogen_bonds_accepted": 0}, {"atoms": "Si6–O11", "group": "OH", "length_ang": 1.594, "bond_order": 0.82, "charge": -0.9, "hydrogen_bonds_accepted": 1}]}], "barrier": {"range_over_the_methods_kJ_per_mol": 19.8, "by_ωB97M-V_it_runs": "from the separate reactants to saddle 3", "its_parts_by_ωB97M-V_kJ_per_mol": {"energy_in_a_vacuum": 37.8, "the_continuum": -44.7, "zero_point_energy": 8.5, "thermal_enthalpy": -9.3, "minus_T_times_entropy": 75.4}, "the_same_rise_by_the_structures'_B3LYP-D4_kJ_per_mol": 62.5}, "rates": [{"celsius": 25, "barrier_by_ωB97M-V_kJ_per_mol": 67.8, "log10_of_the_rate_per_second_with_1_mol_per_L_of_etchant": {"ωB97M-V": 0.9, "PBE0-D3(BJ)": 0.8, "r²SCAN-D4": 1.7, "LC-ωPBE-D3(BJ)": 0.1, "CCSD(T)": -1.8, "ωB97M-V in C-PCM": -1.8}, "log10_of_the_dilute_rate_constant_from_the_separate_reactants_by_ωB97M-V_L_per_mol_s": 0.9}, {"celsius": 80, "barrier_by_ωB97M-V_kJ_per_mol": 80.9, "log10_of_the_rate_per_second_with_1_mol_per_L_of_etchant": {"ωB97M-V": 0.9, "PBE0-D3(BJ)": 1.0, "r²SCAN-D4": 1.7, "LC-ωPBE-D3(BJ)": 0.3, "CCSD(T)": -1.4, "ωB97M-V in C-PCM": -1.4}}, {"celsius": 160, "barrier_by_ωB97M-V_kJ_per_mol": 99.9, "log10_of_the_rate_per_second_with_1_mol_per_L_of_etchant": {"ωB97M-V": 0.9, "PBE0-D3(BJ)": 1.2, "r²SCAN-D4": 1.8, "LC-ωPBE-D3(BJ)": 0.6, "CCSD(T)": -0.9, "ωB97M-V in C-PCM": -0.9}}], "another_path": {"mechanism": "associative: the centre takes a new group, and the bond breaks afterwards", "points": ["the reactants' complex", "saddle 1", "intermediate 1", "saddle 2", "intermediate 2", {"point": "saddle 5", "what": "Between the two ends of its descents, Si6–O5 breaks and H22 moves from O12 to O5.", "unstable_mode_per_cm": "58i", "that_mode_mostly_changes": ["O5–Si6"], "free_energy_at_25_C_kJ_per_mol": {"ωB97M-V": 75.3, "PBE0-D3(BJ)": 76.6, "r²SCAN-D4": 71.8, "LC-ωPBE-D3(BJ)": 81.1, "CCSD(T)": 83.0, "ωB97M-V in C-PCM": 81.3}, "energy_without_thermal_terms_by_ωB97M-V_kJ_per_mol": -0.2, "centre": "Si6", "centre's_charge": 2.12, "centre's_neighbours": [{"atoms": "Si6–O5", "group": "OH(Si), which leaves", "length_ang": 2.553, "bond_order": 0.12, "charge": -0.91, "hydrogen_bonds_accepted": 0}, {"atoms": "Si6–F7", "group": "F", "length_ang": 1.603, "bond_order": 0.64, "charge": -0.58, "hydrogen_bonds_accepted": 0, "angle_from_the_leaving_atom": 176}, {"atoms": "Si6–F8", "group": "F", "length_ang": 1.582, "bond_order": 0.66, "charge": -0.56, "hydrogen_bonds_accepted": 0, "angle_from_the_leaving_atom": 75}, {"atoms": "Si6–F9", "group": "F", "length_ang": 1.583, "bond_order": 0.66, "charge": -0.56, "hydrogen_bonds_accepted": 0, "angle_from_the_leaving_atom": 76}, {"atoms": "Si6–O11", "group": "OH", "length_ang": 1.621, "bond_order": 0.75, "charge": -0.87, "hydrogen_bonds_accepted": 1, "angle_from_the_leaving_atom": 79}]}, "the products' complex"], "barrier_at_25_C_kJ_per_mol": {"ωB97M-V": 75.3, "PBE0-D3(BJ)": 76.6, "r²SCAN-D4": 71.8, "LC-ωPBE-D3(BJ)": 81.1, "CCSD(T)": 83.0, "ωB97M-V in C-PCM": 81.3}}, "net_reaction": {"about": "That bond's reaction with the neutral reagent, between separate molecules in the continuum with no explicit water, each at 1 mol/L but for water, which is pure. Against eight measured equilibria, ωB97M-V's net reactions are 28 kJ/mol (109%) too favourable for the four in which HF replaces a borate's OH, and 6 (47%) off on average for the rest.", "smiles": "O + O[Si](O)(O)O[Si](F)(F)F >> O[Si](F)(F)F + O[Si](O)(O)O", "free_energy_at_25_C_kJ_per_mol": {"ωB97M-V": -0.7, "PBE0-D3(BJ)": -0.2, "r²SCAN-D4": -0.9, "LC-ωPBE-D3(BJ)": 1.0, "CCSD(T)": 1.4, "ωB97M-V in C-PCM": 0.6}, "energy_without_thermal_terms_by_ωB97M-V_kJ_per_mol": 16.5}, "other_saddles_or_held_points": {"about": "These are the structures' own B3LYP-D4 energies, with no thermal terms, above the reactants' complex. None is on the paths above.", "list": [{"between": ["the reactants' complex", "an adduct"], "is_a_saddle": true, "energy_kJ_per_mol": 38.9, "changing_bonds_ang": ["Si–O 2.68", "Si–O 1.91", "O–H 1.07", "O–H 1.43"]}, {"between": ["the products' complex", "an adduct"], "is_a_saddle": true, "energy_kJ_per_mol": 49.3, "changing_bonds_ang": ["O–Si 3.07", "O–H 1.05", "O–H 1.44"]}, {"between": ["intermediate 3", "an adduct"], "is_a_saddle": true, "energy_kJ_per_mol": 87.9, "changing_bonds_ang": ["Si–O 3.01", "O–H 1.03", "O–H 1.54"]}, {"between": ["an adduct", "an adduct"], "is_a_saddle": true, "energy_kJ_per_mol": 93.3, "changing_bonds_ang": ["O–H 3.21"]}, {"between": ["intermediate 2", "an adduct"], "is_a_saddle": true, "energy_kJ_per_mol": 93.9, "changing_bonds_ang": ["O–H 1.08", "Si–O 2.98", "O–H 1.40"]}, {"between": ["intermediate 1", "an adduct"], "is_a_saddle": true, "energy_kJ_per_mol": 126.5, "changing_bonds_ang": ["Si–O 3.19"]}]}, "starts_in_the_search": 10001, "series": ["Si–OSi(OH)₃, with OH or F on the centre, in which what changes is the number of F groups on the centre", "SiF–OSi(OH)₃, with F or OSi(OH)₃ on the centre, in which what changes is the number of OSi(OH)₃ groups on the centre", "SiF₃ bound to another Si through O, in which what changes is the group that leaves", "SiF₃ bound to a glass's dopant through O, in which what changes is the group that leaves", "MF₃–OM(OH)₃, in which what changes is the element M", "MF₃–OSi(OH)₃, in which what changes is the element M", "SiF₃–OSi(OH)₃ with each etchant"], "structures_ang": {"the separate cluster": ["O -0.281 1.280 1.276", "Si -0.908 -0.029 0.536", "O -2.305 0.234 -0.246", "O -1.263 -1.268 1.523", "O 0.275 -0.456 -0.522", "Si 1.671 -0.263 -1.237", "F 1.926 1.240 -1.670", "F 1.758 -1.148 -2.545", "F 2.882 -0.685 -0.307", "H -0.795 1.749 1.951", "H -2.367 0.950 -0.896", "H -0.592 -1.604 2.136"], "the reactants' complex": ["O 2.533 1.685 1.693", "Si 1.455 0.671 1.020", "O 2.128 -0.675 0.366", "O 0.394 0.365 2.195", "O 0.741 1.368 -0.274", "Si 0.408 2.126 -1.615", "F 1.751 2.685 -2.264", "F -0.235 1.212 -2.735", "F -0.503 3.405 -1.411", "O 0.645 -1.762 -1.694", "O -1.608 -1.383 -0.582", "O -2.161 1.133 -0.623", "O -1.214 -1.821 1.977", "H 3.245 2.061 1.152", "H 2.616 -1.294 0.931", "H -0.195 -0.427 2.144", "H 0.822 -2.704 -1.848", "H 1.293 -1.476 -1.010", "H -1.838 -0.388 -0.623", "H -0.700 -1.543 -1.058", "H -1.482 -1.610 0.394", "H -2.327 1.463 0.275", "H -2.958 1.361 -1.130", "H -0.785 -2.663 2.205", "H -2.024 -1.789 2.514"], "saddle 1": ["O 1.038 -1.141 -1.697", "Si 1.689 0.186 -0.974", "O 1.040 1.579 -1.526", "O 3.297 0.269 -1.150", "O 1.172 0.069 0.558", "Si 1.098 0.525 2.093", "F 0.620 -0.545 3.174", "F 0.739 2.044 2.428", "F 2.668 0.571 2.498", "O -1.700 1.294 -0.860", "O -1.131 0.459 1.684", "O -1.929 -2.084 0.956", "O -1.630 -1.267 -1.400", "H 1.351 -1.409 -2.576", "H 1.294 1.933 -2.393", "H 3.861 -0.498 -0.964", "H -2.408 1.905 -1.117", "H -1.393 0.876 0.823", "H -0.863 1.658 -1.222", "H -1.673 0.887 2.368", "H -1.645 -1.252 1.405", "H -1.764 -1.687 -0.442", "H -1.280 -2.758 1.214", "H -1.797 -0.275 -1.283", "H -0.652 -1.337 -1.598"], "intermediate 1": ["O 1.490 2.204 2.258", "Si 0.542 1.246 1.351", "O -0.135 -0.006 2.161", "O -0.687 2.172 0.793", "O 1.373 0.522 0.171", "Si 1.787 0.253 -1.374", "F 0.628 -0.146 -2.447", "F 1.788 1.838 -1.845", "F 3.312 0.021 -1.847", "O -0.333 -2.176 0.513", "O 1.839 -1.600 -0.889", "O -2.824 0.950 -0.430", "O -1.812 -1.129 -1.333", "H 2.350 1.884 2.573", "H -0.714 0.155 2.922", "H -0.514 3.060 0.443", "H -0.519 -3.058 0.872", "H -1.134 -0.840 -1.978", "H -0.326 -1.541 1.270", "H 1.052 -1.932 -0.358", "H 2.027 -2.251 -1.587", "H -3.512 0.767 0.230", "H -2.115 1.447 0.046", "H -1.302 -1.598 -0.585", "H -2.262 -0.242 -0.930"], "saddle 2": ["O -1.358 -1.964 0.105", "Si -0.187 -1.498 1.166", "O 0.511 -2.783 1.878", "O -0.751 -0.536 2.363", "O 0.784 -0.576 0.294", "Si 1.925 0.129 -0.632", "F 3.196 -0.395 0.310", "F 2.527 -0.630 -1.939", "F 2.347 1.683 -0.409", "O -1.055 2.389 -0.417", "O -1.143 -0.883 -2.305", "O 0.547 0.749 -1.704", "O -0.645 2.155 1.994", "H -2.024 -2.627 0.346", "H 0.769 -3.552 1.346", "H -1.266 -0.897 3.101", "H -0.317 -0.105 -2.063", "H -0.428 1.780 -0.929", "H -0.847 2.301 0.655", "H 0.837 1.226 -2.501", "H -1.323 -1.382 -1.455", "H -0.872 3.303 -0.700", "H -0.679 1.189 2.210", "H 0.248 2.452 2.235", "H -0.799 -1.528 -2.948"], "intermediate 2": ["O 1.352 1.546 1.229", "Si 0.035 1.963 0.330", "O -0.073 3.581 0.379", "O -1.333 1.238 0.907", "O 0.296 1.327 -1.112", "Si 0.012 0.266 -2.343", "F 1.191 -0.844 -1.707", "F -1.138 1.253 -3.080", "F 0.954 0.384 -3.668", "O 0.354 -2.491 1.694", "O 2.130 -0.897 0.667", "O -1.129 -0.948 -2.087", "O -1.637 -1.339 0.429", "H 1.483 1.899 2.123", "H -0.828 4.034 -0.029", "H -1.774 1.589 1.697", "H 1.924 0.037 0.994", "H 0.253 -2.461 2.662", "H 1.494 -1.536 1.139", "H -2.002 -0.742 -2.460", "H 1.853 -0.908 -0.301", "H 0.502 -3.428 1.473", "H -0.893 -1.831 0.909", "H -1.598 -0.374 0.724", "H -1.429 -1.317 -0.571"], "saddle 3": ["O 2.090 0.634 -2.414", "Si 1.504 0.266 -0.950", "O 1.545 -1.371 -0.804", "O 2.317 0.892 0.308", "O -0.029 0.841 -0.693", "Si -1.588 0.513 -1.634", "F -0.689 -0.411 -2.627", "F -2.961 0.225 -2.537", "F -1.665 2.106 -1.925", "O -1.025 -0.675 2.090", "O -0.444 1.936 1.430", "O -2.225 -0.113 -0.241", "O 0.745 -2.320 1.513", "H 2.102 1.553 -2.723", "H 1.276 -1.934 -1.548", "H 3.273 0.751 0.389", "H 0.339 2.399 1.773", "H -0.017 -1.627 1.813", "H -1.651 -0.985 2.765", "H -0.194 1.409 0.299", "H -0.590 1.155 2.013", "H -1.546 -0.545 1.251", "H -3.146 -0.411 -0.308", "H 1.093 -2.019 0.612", "H 1.485 -2.269 2.147"], "intermediate 3": ["O -1.281 -0.935 -2.147", "Si 0.157 -1.193 -1.453", "O 1.195 -0.022 -1.928", "O 0.635 -2.706 -1.758", "O 0.004 -0.895 0.191", "Si 1.251 -1.074 1.620", "F 2.350 -1.296 2.834", "F 0.100 -1.914 2.376", "F 2.176 -1.837 0.529", "O 0.927 2.158 -0.371", "O 1.242 0.577 1.708", "O -2.194 0.192 0.867", "O -1.539 2.542 -0.460", "H -1.970 -1.617 -2.143", "H 1.540 0.001 -2.835", "H 1.450 -3.052 -1.363", "H 1.112 1.496 -1.094", "H -1.907 1.773 0.035", "H 1.071 1.640 0.482", "H -1.827 3.334 0.021", "H 1.789 0.959 2.414", "H -0.902 -0.486 0.486", "H -2.978 -0.302 0.572", "H -2.290 0.286 1.830", "H -0.111 2.372 -0.414"], "saddle 4": ["O -0.945 -2.146 -2.467", "Si -0.077 -1.054 -1.630", "O -0.406 0.407 -2.317", "O 1.492 -1.486 -1.693", "O -0.473 -0.884 -0.055", "Si 0.965 -1.476 1.886", "F 1.820 -1.901 3.176", "F 0.634 -2.888 1.245", "F -0.299 -0.782 2.542", "O -0.832 2.393 -0.652", "O 1.947 -0.504 1.035", "O -2.452 0.833 0.695", "O 1.338 2.266 0.621", "H -0.775 -3.093 -2.344", "H -0.413 0.516 -3.281", "H 2.068 -1.117 -1.001", "H -0.673 1.740 -1.402", "H 1.296 2.654 1.510", "H 0.056 2.385 -0.095", "H 1.537 1.316 0.758", "H 2.875 -0.449 1.323", "H -1.253 -0.338 0.220", "H -3.354 0.720 0.353", "H -2.547 0.948 1.655", "H -1.530 1.941 -0.081"], "the products' complex": ["O -0.510 0.451 -2.258", "Si -0.256 -1.072 -1.692", "O 1.334 -1.374 -1.379", "O -0.832 -2.082 -2.828", "O -0.924 -1.171 -0.226", "Si 1.127 -1.301 2.217", "F 2.043 -1.385 3.511", "F 0.663 -2.782 1.894", "F -0.148 -0.476 2.672", "O -0.694 2.342 -0.430", "O 1.952 -0.606 1.043", "O -2.417 0.852 0.855", "O 1.571 2.206 0.674", "H -0.412 0.661 -3.201", "H 1.981 -1.488 -2.092", "H -0.645 -3.033 -2.783", "H -0.606 1.736 -1.226", "H 1.611 2.632 1.546", "H 0.227 2.307 0.065", "H 1.785 1.262 0.832", "H 1.828 -0.898 0.090", "H -1.544 -0.490 0.130", "H -3.345 0.986 0.602", "H -2.407 0.841 1.827", "H -1.381 1.884 0.155"], "saddle 5": ["O -0.944 -1.844 -2.838", "Si 0.080 -1.135 -1.789", "O 0.229 0.488 -2.096", "O 1.465 -1.953 -2.027", "O -0.372 -1.196 -0.228", "Si 1.102 -1.545 1.828", "F 1.945 -1.840 3.158", "F -0.307 -1.103 2.397", "F 1.071 -2.970 1.139", "O 0.915 1.880 -0.021", "O 1.916 -0.376 1.054", "O -2.484 0.162 0.507", "O -1.214 2.555 1.234", "H -1.859 -1.531 -2.906", "H 0.448 0.802 -2.988", "H 2.267 -1.684 -1.555", "H 0.621 1.453 -0.895", "H -1.593 3.400 0.939", "H 1.329 1.133 0.493", "H 0.074 2.180 0.490", "H 2.837 -0.213 1.325", "H -1.196 -0.685 0.051", "H -3.099 0.323 -0.226", "H -2.148 1.049 0.762", "H -1.084 2.649 2.193"]}, "run_times": ["search by a learned potential (OrbMol-v2) plus a model of solvation (25 atoms): 866 s on 32 vCPUs (AMD EPYC).", "convergence of saddles, with the descents to their ends, by B3LYP-D4 in C-PCM water, in PySCF, 18 runs (25 atoms): 64 to 1,300 s each on 8 vCPUs (AMD EPYC).", "relaxation of the lowest candidates by B3LYP-D4 in C-PCM water, in PySCF, 5 runs (25 atoms): 340 to 606 s each on 8 vCPUs (AMD EPYC).", "vibrations by B3LYP-D4 in C-PCM water, in PySCF, 11 runs (12 to 25 atoms): 113 to 1,116 s each on 16 vCPUs (AMD EPYC, Intel Xeon).", "search by a learned potential (OrbMol-v2) plus a model of solvation, 2 runs (12 to 13 atoms): 83 to 310 s each on 16 vCPUs (AMD EPYC, Intel Xeon).", "relaxation of the lowest candidates by B3LYP-D4 in C-PCM water, in PySCF, 5 runs (3 to 13 atoms): 16 to 435 s each on 4 vCPUs (AMD EPYC).", "vibrations by B3LYP-D4 in C-PCM water, in PySCF, 4 runs (3 to 13 atoms): 7 to 149 s each on 4 vCPUs (AMD EPYC, Intel Xeon).", "search by a learned potential (OrbMol-v2) plus a model of solvation, 3 runs (3 to 9 atoms): 10 to 208 s each on 4 vCPUs (AMD EPYC).", "def2-TZVPD single points in PySCF, in four functionals in SMD water, and in ωB97M-V also in C-PCM and a vacuum, 15 runs (3 to 25 atoms): 18 to 1,233 s each on 4 vCPUs (AMD EPYC, Intel Xeon)."]}